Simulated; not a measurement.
{"formula": "Mg2GeO4", "space_group": "Imma", "property": "electric field gradients and quadrupole couplings", "method": {"name": "r²SCAN", "program": "dft", "known_error": "In our tests on 74 crystals, 83 quadrupole couplings of various elements lay typically 10% from the measured ones, and within 25% four times in five, though small ones can be far off."}, "notes": ["The gradients are for atoms at rest. Vzz is the tensor's principal value of largest size. A coupling is the size of eQVzz/h, for the isotope's tabulated quadrupole moment Q (Stone, IAEA, INDC(NDS)-0833, 2021). A site's number counts its element's sites in the structure's order.", "The remaining notes are on the crystal's structure and ground state.", "The gap in r²SCAN is typically 20 to 30% too narrow, by our tests."], "structure": {"cell": {"a": 5.891, "b": 5.871, "c": 8.355}, "sites": [["Mg", "4c", 0.25, 0.25, 0.25], ["Mg", "4e", 0, 0.25, 0.6396], ["Ge", "4a", 0, 0, 0], ["O", "8h", 0, 0.0141, 0.2208], ["O", "8i", 0.2221, 0.25, 0.0007]], "relaxed_in": "r²SCAN", "starting_structure": "a guess, made by putting other elements into another crystal's structure, and relaxing or resizing it with learned potentials"}, "values": {"sites": {"Mg1": {"Vzz_1e21_V_per_m2": 1.47, "asymmetry": 0.51, "Vzz_axis": "at 78° to its shortest bond (to O)", "isotope": "25Mg", "quadrupole_coupling_size_MHz": 7.09, "highest_NQR_line_MHz": 2.03}, "Mg2": {"Vzz_1e21_V_per_m2": 0.49, "asymmetry": 0.49, "Vzz_axis": "along a", "isotope": "25Mg", "quadrupole_coupling_size_MHz": 2.33, "highest_NQR_line_MHz": 0.671}, "Ge": {"Vzz_1e21_V_per_m2": -10.1, "asymmetry": 0.29, "isotope": "73Ge", "quadrupole_coupling_size_MHz": 47.8, "highest_NQR_line_MHz": 7.92}, "O1": {"Vzz_1e21_V_per_m2": 8.66, "asymmetry": 0.03, "isotope": "17O", "quadrupole_coupling_size_MHz": 5.36, "highest_NQR_line_MHz": 1.61}, "O2": {"Vzz_1e21_V_per_m2": -7.3, "asymmetry": 0.5, "isotope": "17O", "quadrupole_coupling_size_MHz": 4.52, "highest_NQR_line_MHz": 1.3}}}, "ground_state": {"method": "r²SCAN", "program": "dft", "energy_above_hull_meV_per_atom": 52, "magnetic_order": "none"}, "notes_on_the_results": {"notes": ["The remaining notes are on the crystal's structure and ground state.", "The crystal lies 52 meV per atom above another structure of this formula, a measured one (COD 9010486) in space group Fd-3m."]}, "run_times": {"this_property": ["r²SCAN single point with electric field gradients (14 atoms, 300 k-points): 11 s on 4 vCPUs (AMD EPYC)."]}}